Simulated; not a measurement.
{"formula": "BaLaAuTeSe2", "space_group": "Cmcm", "property": "phonon spectrum", "method": {"name": "harmonic phonons by finite displacements in r²SCAN+rVV10", "program": "Our DFT code for the forces and phonopy 4.13 for the interpolation, with our own scripts for the force constants and sums", "known_error": "In our tests of r²SCAN, 11 of 136 crystals with a measured structure had an imaginary mode, and in 7 crystals whose lowest mode was at 20i to 73i cm⁻¹, VASP's lay within 9 cm⁻¹ of it."}, "notes": ["The force constants are from frozen waves at 6 distinct wavevectors, on a superlattice that is at least 8 Å across.", "The LO–TO splitting is from Born charges and ε∞ found by perturbation theory in our DFT code with r²SCAN.", "The optical frequencies at Γ are without the shift of the longitudinal modes.", "The zone's boundary is listed only where a wave doubles the cell.", "The dispersion's lines are in the reciprocal axes of the conventional cell, and run from Γ up to the wave that doubles the primitive cell. A point with * is interpolated, which is least sure for the lowest branches, and can make a real mode imaginary. At ζ = 0 the longitudinal modes have their shift for that direction. On a superlattice under 10 Å across, a low mode with * can be off by half or more, as one was in our test of HfVGe.", "A negative frequency is an imaginary one.", "Wavevectors q are in the reciprocal axes of the conventional cell. After ≡ comes the shortest equivalent one.", "The values leave out spin–orbit coupling.", "The remaining notes are on the crystal's structure and ground state.", "The gap in r²SCAN+rVV10 is typically 20 to 30% too narrow, by our tests."], "caution": "Some of these results are doubtful; see the notes after them.", "values": {"has_imaginary_modes": true, "most_imaginary_frequency_cm-1": -23, "most_imaginary_at": "q = (1, 0, 0) ≡ (0, 1, 0)", "highest_frequency_cm-1": 181, "optical_frequencies_at_gamma_cm-1": [23, 25, 28, 39, 40, 43, 50, 55, 60, 66, 80, 80, 91, 95, 106, 113, 114, 116, 118, 120, 122, 124, 124, 126, 141, 141, 141, 145, 151, 154, 155, 159, 167], "highest_longitudinal_frequency_at_gamma_cm-1": 181, "frequencies_at_zone_boundary_cm-1": {"q = (1, 0, 0) ≡ (0, 1, 0)": [-23, 22, 27, 28, 38, 40, 41, 43, 45, 50, 51, 56, 68, 73, 77, 85, 96, 106, 112, 114, 117, 120, 124, 125, 128, 128, 128, 133, 141, 142, 147, 149, 154, 159, 165, 175], "q = (0, 0, 1/2)": [-9, -9, 20, 20, 34, 34, 36, 36, 48, 48, 66, 66, 75, 75, 77, 77, 95, 95, 114, 114, 119, 119, 122, 122, 125, 125, 135, 135, 148, 148, 153, 153, 157, 157, 171, 171], "q = (1, 0, 1/2) ≡ (0, 1, 1/2)": [26, 26, 29, 29, 38, 38, 41, 41, 44, 44, 63, 63, 71, 71, 71, 71, 100, 100, 109, 109, 119, 119, 124, 124, 128, 128, 135, 135, 139, 139, 149, 149, 159, 159, 171, 171], "q = (1/2, 1/2, 0)": [33, 34, 36, 36, 43, 43, 47, 51, 53, 70, 74, 76, 77, 83, 95, 99, 100, 112, 117, 120, 120, 124, 129, 129, 133, 138, 139, 139, 142, 144, 145, 145, 148, 152, 157, 158], "q = (1/2, 1/2, 1/2)": [33, 33, 36, 36, 44, 44, 52, 52, 65, 65, 76, 76, 79, 79, 88, 88, 105, 105, 118, 118, 124, 124, 133, 133, 135, 135, 139, 139, 141, 141, 148, 148, 150, 150, 157, 157]}, "dispersion_cm-1": {"(ζ, 0, 0)": {"ζ = 0": [0, 0, 0, 23, 25, 28, 39, 40, 43, 50, 55, 60, 66, 80, 80, 91, 95, 106, 113, 116, 118, 118, 120, 122, 124, 124, 141, 141, 141, 145, 151, 155, 155, 159, 167, 175], "ζ = 1/2*": [34, 34, 36, 36, 42, 43, 46, 51, 53, 70, 74, 75, 77, 84, 92, 95, 109, 112, 113, 117, 124, 125, 126, 129, 133, 138, 139, 140, 142, 144, 144, 145, 150, 150, 157, 159], "ζ = 1": [-23, 22, 27, 28, 38, 40, 41, 43, 45, 50, 51, 56, 68, 73, 77, 85, 96, 106, 112, 114, 117, 120, 124, 125, 128, 128, 128, 133, 141, 142, 147, 149, 154, 159, 165, 175]}, "(0, ζ, 0)": {"ζ = 0": [0, 0, 0, 23, 25, 28, 39, 40, 43, 50, 55, 60, 66, 80, 80, 91, 106, 111, 113, 115, 116, 118, 120, 122, 124, 124, 126, 141, 141, 145, 147, 151, 155, 155, 165, 181], "ζ = 1/2*": [-16, 21, 23, 25, 29, 32, 39, 41, 41, 50, 56, 58, 67, 74, 77, 93, 100, 110, 113, 115, 116, 117, 120, 124, 125, 126, 127, 137, 141, 144, 147, 148, 156, 162, 162, 178], "ζ = 1": [-23, 22, 27, 28, 38, 40, 41, 43, 45, 50, 51, 56, 68, 73, 77, 85, 96, 106, 112, 114, 117, 120, 124, 125, 128, 128, 128, 133, 141, 142, 147, 149, 154, 159, 165, 175]}, "(0, 0, ζ)": {"ζ = 0": [0, 0, 0, 25, 26, 28, 39, 40, 44, 50, 55, 60, 66, 80, 80, 93, 95, 106, 113, 115, 116, 118, 120, 122, 124, 126, 137, 141, 141, 145, 151, 155, 155, 159, 167, 176], "ζ = 1/4*": [-9, 12, 14, 24, 25, 30, 38, 45, 45, 49, 52, 65, 70, 78, 79, 90, 93, 99, 114, 114, 118, 120, 120, 122, 124, 125, 136, 136, 146, 147, 152, 154, 156, 159, 168, 175], "ζ = 3/8*": [-11, 6, 17, 22, 30, 32, 36, 40, 47, 50, 57, 68, 72, 77, 78, 82, 94, 97, 114, 114, 118, 119, 121, 122, 124, 125, 135, 135, 147, 147, 152, 154, 156, 158, 170, 173], "ζ = 1/2": [-9, -9, 20, 20, 34, 34, 36, 36, 48, 48, 66, 66, 75, 75, 77, 77, 95, 95, 114, 114, 119, 119, 122, 122, 125, 125, 135, 135, 148, 148, 153, 153, 157, 157, 171, 171]}}, "density_of_states": {"bin_width_cm-1": 10, "percent_of_modes": [0, 1, 3, 11, 7, 4, 4, 7, 5, 5, 3, 8, 10, 10, 11, 8, 2, 1], "percent_imaginary": 0.2}, "mean_frequency_cm-1": null, "zero_point_energy_meV_per_atom": null, "vibrational_entropy_J_per_K_mol_atoms": null, "isochoric_heat_capacity_J_per_K_mol_atoms": null}, "structure": {"cell": {"a": 4.371, "b": 14.642, "c": 11.563}, "sites": [["Ba", "4c", 0, 0.2272, 0.25], ["La", "4a", 0, 0, 0], ["Au", "4c", 0, 0.5272, 0.25], ["Te", "4c", 0, 0.9084, 0.25], ["Se", "8f", 0, 0.3656, 0.5664]], "relaxed_in": "r²SCAN+rVV10", "starting_structure": "a calculated one from the Open Quantum Materials Database"}, "ground_state": {"method": "r²SCAN+rVV10", "program": "our DFT code", "energy_above_hull_meV_per_atom": 62, "magnetic_order": "none"}, "notes_on_the_results": {"notes": ["There are imaginary modes at 2 of the 6 wavevectors that were calculated. The lowest calculated mode is 23i cm⁻¹ at the zone-boundary point q = (1, 0, 0) ≡ (0, 1, 0). It has 33% of its kinetic energy on Ba, 22% on Se, 21% on La and 15% on Te, and moves the atoms mostly along c. Ba moves furthest. So the crystal would probably distort at 0 K, unless zero-point motion prevents it. Heat can make such a structure stable, which harmonic phonons can't show.", "The sums over the modes don't count as values, since they need every mode to be real. With every imaginary mode, which is 0.2% of all, taken as a real one of the same size, the sums over the zone give a mean frequency of 99 cm⁻¹, a zero-point energy of 18.3 meV per atom, and at 298 K an entropy of 47.2 and a heat capacity of 24.4 J/(K·mol of atoms)."]}, "run_times": {"this_property": ["Our DFT code, r²SCAN+rVV10 single point (12 atoms, 96 k-points): 33 s on 4 vCPUs (AMD EPYC).", "Our DFT code, r²SCAN+rVV10 single point, 55 runs: from 15 s (12 atoms, 96 k-points) to 1.7 min (24 atoms, 48 k-points) on 16 vCPUs, summing to 35 min.", "Our DFT code, r²SCAN DFPT permittivity and Born charges with their ground state (12 atoms, 80 k-points, further k-points of its own for the field's response): 63 s on 16 vCPUs (AMD EPYC).", "phonopy, phonon spectrum and thermal properties from given force constants (12 atoms): 2 s on 4 vCPUs (AMD EPYC).", "phonopy, phonon density of states from given force constants (12 atoms): 1 s on 4 vCPUs (AMD EPYC).", "phonopy, phonon dispersion from given force constants (12 atoms): 1 s on 4 vCPUs (AMD EPYC).", "Together these used 9.6 vCPU-hours."]}}